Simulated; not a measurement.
{"formula": "CsGdFeO3", "space_group": "P2_1/m", "property": "Mössbauer parameters", "of": {"nucleus": "155Gd"}, "method": {"name": "r²SCAN", "program": "dft", "known_error": "In our tests its isomer shifts missed 17 measured ones by 0.02 mm/s on average, of a range of 0.7."}, "notes": ["The parameters are for atoms at rest. Velocities are for the γ ray of 86.5 keV. They are calculated without the U, on the structure and in the magnetic order that r²SCAN+U gave. The coupling is eQVzz, for the ground level's tabulated quadrupole moment Q of +1270 mb (Stone, IAEA, INDC(NDS)-0833, 2021).", "The isomer shift is against a source in SmPd₃, from the density at the nucleus by a straight line that is fitted to the measured shifts of 17 sites. Thirteen of those sites are in closely related silicides, and none is in an oxide. In our tests on three metals, Vzz was 0.4 to 1.6 times the measured one.", "Spin–orbit coupling is left out, which can move the gradients at and beside Gd. In our tests it moved some heavy elements' by next to nothing, and Bi's in Bi₂Se₃ by over half.", "The gradients are those of the magnetic state, whose order, uneven filling of the orbitals or slight distortion can give a site a gradient or an asymmetry that the structure's symmetry forbids.", "Where the asymmetry is near 1, the signs and Vzz's axis say little.", "The remaining notes are on the crystal's structure and ground state.", "In our tests on oxides, the gap in r²SCAN with a U missed measured ones by 0.5 eV on average, and was about as often too wide as too narrow.", "r²SCAN+U can choose the wrong magnetic order, or give one to a crystal that really has none.", "With a U, an order of the d orbitals can distort a crystal far more than it really does."], "caution": "The crystal's structure or ground state is in some doubt; see the notes after the results.", "values": {"sites": {"Gd": {"isomer_shift_mm_per_s": 0.54, "quadrupole_coupling_mm_per_s": 8.33, "Vzz_1e21_V_per_m2": 18.9, "asymmetry": 0.99}}}, "structure": {"cell": {"a": 3.614, "b": 9.332, "c": 6.95, "beta": 104.91}, "sites": [["Cs", "2e", 0.2598, 0.25, 0.5253], ["Gd", "2a", 0, 0, 0], ["Fe", "2e", 0.5353, 0.25, 0.0627], ["O", "2e", 0.949, 0.25, 0.9158], ["O", "4f", 0.4036, 0.5643, 0.7996]], "relaxed_in": "r²SCAN+U (U = 2.5 eV on Fe)", "starting_structure": "a calculated one from the Open Quantum Materials Database"}, "ground_state": {"method": "r²SCAN+U", "program": "dft", "energy_above_hull_meV_per_atom": 163, "magnetic_order": "antiferromagnetic", "kind_of_order_is_decided_in_this_method": false}, "notes_on_the_results": {"notes": ["At Gd the asymmetry is so near 1 that the quadrupole coupling and Vzz have no sign.", "No hyperfine field is given, since in our tests at Eu and Gd its contact part was 3 to 8 times the whole measured field.", "The remaining notes are on the crystal's structure and ground state.", "The crystal's structure is within 0.1 Å of space group Cmcm.", "The crystal's relaxation began in space group Cmcm with 12 atoms in the primitive cell, and didn't keep that symmetry.", "Started from a learned potential's guess instead, DFT relaxes the crystal into another form, with space group Cmcm and 19.03 Å³ per atom, which is 55 meV per atom lower, and which the energy above the hull doesn't count.", "In rougher runs, whose k-points may differ, another magnetic order lies only 2.8 meV per Gd or Fe atom above the one that is given, and has a gap in r²SCAN+U that is about 0.9 eV narrower.", "The electrons with a U may settle in several states, and this is the lowest that a search found in this cell."]}, "run_times": {"this_property": ["r²SCAN single point, 2 runs (24 atoms, spin-polarised): 31 s (24 k-points) and 1.7 min (90 k-points) on 16 vCPUs (Intel Xeon).", "r²SCAN single point with electric field gradients (24 atoms, 90 k-points, spin-polarised): 81 s on 16 vCPUs (Intel Xeon).", "Together these used 58 vCPU-minutes."]}}